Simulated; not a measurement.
{"formula": "MgAm2VO6", "space_group": "C2/m", "property": "electric field gradients and quadrupole couplings", "method": {"name": "r²SCAN+U (U = 1 eV on V)", "program": "dft", "known_error": "In our tests on 74 crystals, none a known magnet or with a U, 83 quadrupole couplings lay typically 10% from the measured ones, but small ones can be far off, and in four salts with nearly degenerate d orbitals Fe's Mössbauer splittings were mostly 1.6 to 3 times too large."}, "notes": ["The gradients are for atoms at rest. Vzz is the tensor's principal value of largest size. A coupling is the size of eQVzz/h, for the isotope's tabulated quadrupole moment Q (Stone, IAEA, INDC(NDS)-0833, 2021). A site's number counts its element's sites in the structure's order.", "Spin–orbit coupling is left out, which can move the gradients at and beside Am. In our tests it moved some heavy elements' by next to nothing, and Bi's in Bi₂Se₃ by over half.", "The gradients are those of the magnetic state, whose order, uneven filling of the orbitals or slight distortion can give a site a gradient or an asymmetry that the structure's symmetry forbids. Where it makes a site's atoms differ, the largest is given. An NQR line leaves out the hyperfine field of that order, which would split it.", "The remaining notes are on the crystal's structure and ground state.", "Nearly all the compounds of Am from which the hull is built are copies of like elements' compounds, so a missing competing phase is likelier than usual.", "A partly filled 5f shell has several states in r²SCAN, and a calculation can end in one that is up to 0.1 eV per atom above the lowest, with another gap and another ranking of the magnetic orders. In our tests against measurement, r²SCAN bound trivalent americium too weakly, by about 0.8 eV for each Am atom, and tetravalent by 0.4. So it can make americium divalent where it really isn't.", "The ground state's moments on americium are the spins alone, without the orbital moments that spin–orbit coupling brings. In trivalent americium, the usual kind, the orbital moment cancels the spin, so americium may really have no moment.", "r²SCAN puts the filled 5f levels of americium too high and the empty ones too low, so the real gap may be much wider than r²SCAN's, as it was by 1.5 to 2 eV in our tests of three dioxides.", "With spin–orbit coupling a gap in r²SCAN+U is usually too narrow, so it needn't be nearer the real one than the gap without.", "r²SCAN+U can choose the wrong magnetic order, or give one to a crystal that really has none.", "With a U, an order of the d orbitals can distort a crystal far more than it really does."], "caution": "Some of these results are doubtful; see the notes after them.", "structure": {"cell": {"a": 9.395, "b": 5.471, "c": 5.568, "beta": 125.91}, "sites": [["Mg", "2a", 0, 0, 0], ["Am", "4i", 0.2504, 0, 0.7678], ["V", "2d", 0, 0.5, 0.5], ["O", "4i", 0.2632, 0, 0.3546], ["O", "8j", 0.0544, 0.2539, 0.7992]], "relaxed_in": "r²SCAN+U (U = 1 eV on V)", "starting_structure": "a guess, made by putting other elements into another crystal's structure, with its cell estimated from like compounds, by learned potentials and a fit to DFT's volumes"}, "values": {"sites": {"Mg": {"Vzz_1e21_V_per_m2": 0.58, "asymmetry": 0.89, "isotope": "25Mg", "quadrupole_coupling_size_MHz": 2.8, "highest_NQR_line_MHz": 0.753}, "Am": {"Vzz_1e21_V_per_m2": null}, "V": {"Vzz_1e21_V_per_m2": 4.77, "asymmetry": 0.67, "Vzz_axis": "at 24° to its shortest bond (to O)", "isotope": "51V", "quadrupole_coupling_size_MHz": 5.99, "highest_NQR_line_MHz": 1.22}, "O1": {"Vzz_1e21_V_per_m2": -1.61, "asymmetry": 0.82, "isotope": "17O", "quadrupole_coupling_size_MHz": 0.995, "highest_NQR_line_MHz": 0.271}, "O2": {"Vzz_1e21_V_per_m2": 1.13, "asymmetry": 0.74, "isotope": "17O", "quadrupole_coupling_size_MHz": 0.697, "highest_NQR_line_MHz": 0.193}}}, "ground_state": {"method": "r²SCAN+U", "program": "dft", "energy_above_hull_meV_per_atom": 35, "magnetic_order": "ferromagnetic", "kind_of_order_is_decided_in_this_method": false}, "notes_on_the_results": {"notes": ["In 10²¹ V/m², Vzz comes out as −29.9 (asymmetry 0.59) at Am. That isn't given as a value, since the f shell may be partly filled, and this calculation can't be relied on for which of its orbitals are filled.", "By Löwdin's projections, V's d orbitals hold 3.17 electrons, and dxy + dx²−y² − (dxz + dyz)/2 − dz² is +0.53, with z along the axis of Vzz. These counts move charge from anions to cations, so they compare only between sites with like neighbours, and to about 0.03 electron. A positive imbalance makes Vzz more positive, but uneven p orbitals, which aren't counted, often outweigh it.", "Where the asymmetry is near 1, Vzz's sign and axis say little.", "The remaining notes are on the crystal's structure and ground state.", "The crystal's relaxation began in space group R-3 with 10 atoms in the primitive cell, and didn't keep that symmetry.", "The magnetic order is undecided, since the lowest states are too close to rank with confidence.", "The gap depends on the order: in r²SCAN+U and on the same k-points, another state, with opposed spins and no net moment, has a gap that is 0.30 eV wider.", "The electrons with a U may settle in several states, and this is the lowest that a search found in this cell."]}, "run_times": {"this_property": ["r²SCAN+U single point with electric field gradients (10 atoms, 392 k-points, spin-polarised): 74 s on 16 vCPUs (Intel Xeon).", "r²SCAN+U single point (10 atoms, 392 k-points, spin-polarised): 52 s on 16 vCPUs (Intel Xeon).", "Together these used 34 vCPU-minutes."]}}